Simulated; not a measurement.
{"formula": "Sc5Cl8", "space_group": "C2/m", "property": "relaxed structure and formation energy", "method": {"name": "r²SCAN+rVV10", "program": "dft", "known_error": "On compounds with a large volume per atom in our tests, it missed measured formation enthalpies by 0.06 eV per atom and volumes by 1.7% on average. Its competing phases and elements may have used any of our builds. Put on one zero, their energies agreed within 0.13 meV per atom in nine of ten, but about one magnetic run in fifty ended in another state."}, "notes": ["The hull is built from a list of measured and predicted phases of these elements, in the same method. Most of those were relaxed by a learned potential and then loosely by DFT, which in a few left the potential's cell as it was.", "In our tests the cohesive energies of 22 transition metals missed by 0.4 eV per atom on average, and a compound carries its elements' errors in proportion.", "A label such as Sc1 counts that element's sites, in the structure's order.", "Our list of phases has no other structure of this formula, so none was compared.", "Without a U, r²SCAN+rVV10 can turn an insulating oxide or halide with moments into a metal.", "r²SCAN+rVV10 can give a metal moments that are too large, or that the real one lacks, and can choose the wrong order."], "caution": "Some of these results are doubtful; see the notes after them.", "structure": {"cell": {"a": 18.295, "b": 3.551, "c": 13.207, "beta": 134.86}, "sites": [["Sc", "2a", 0, 0, 0], ["Sc", "4i", 0.1239, 0, 0.6312], ["Sc", "4i", 0.4862, 0, 0.6516], ["Cl", "4i", 0.0278, 0, 0.2198], ["Cl", "4i", 0.3029, 0, 0.4239], ["Cl", "4i", 0.3247, 0, 0.1817], ["Cl", "4i", 0.3638, 0, 0.8867]], "relaxed_in": "r²SCAN+rVV10", "before_relaxation": {"source": "a calculated one from the Materials Project", "space_group": "C2/m", "cell": {"a": 18.688, "b": 3.57, "c": 13.374, "beta": 134.31}, "sites": [["Sc", "2a", 0, 0, 0], ["Sc", "4i", 0.1176, 0, 0.6234], ["Sc", "4i", 0.4879, 0, 0.6537], ["Cl", "4i", 0.0242, 0, 0.2164], ["Cl", "4i", 0.3089, 0, 0.4287], ["Cl", "4i", 0.3279, 0, 0.1901], ["Cl", "4i", 0.3673, 0, 0.8871]]}}, "values": {"formation_energy_eV_per_atom": -2.127, "energy_above_hull_meV_per_atom": 4, "cohesive_energy_eV_per_atom": 4.56, "band_gap_eV": 0.0, "states_at_fermi_level_per_eV_per_atom": 0.22, "unenhanced_sommerfeld_coefficient_mJ_per_K2_per_mol_of_atoms": 0.53, "density_g_per_cm3": 2.78, "volume_Å3_per_atom": 23.39, "magnetic_order": "antiferromagnetic", "kind_of_order_is_decided_in_this_method": true, "net_moment_μB_per_formula_unit": 0.0, "dimensions_of_bonding": 3, "is_polar": false, "nearest_neighbours_Å": {"Sc–Cl": 2.46}, "neighbours": {"Sc1": "6 Cl (4 at 2.52 and 2 at 2.57 Å) [ScCl₆ octahedron]", "Sc2": "5 Cl (4 at 2.62 and 1 at 3.12 Å) and 7 Sc at 3.23 to 3.55 Å", "Sc3": "4 Cl (2 at 2.46 and 2 at 2.59 Å) and 6 Sc (2 at 3.24, 2 at 3.25 and 2 at 3.55 Å)", "Cl1, Cl2 and Cl3": "3 Sc at 2.46 to 2.62 Å", "Cl4": "3 Sc (2 at 2.52 and 1 at 3.12 Å, the nearest two 90° apart)"}, "lowest_mixture_of_other_formulas": [{"formula": "Sc2Cl3", "space_group": "C2/m", "share_of_atoms": 0.769, "formation_energy_eV_per_atom": -2.083, "structure_is_by_analogy": true}, {"formula": "ScCl2", "space_group": "R3m", "share_of_atoms": 0.231, "formation_energy_eV_per_atom": -2.289, "structure_is_from": "Alexandria"}], "energy_above_that_mixture_meV_per_atom": 4}, "notes_on_the_results": {"notes": ["DFT reaches this structure both by itself and after a learned potential has taken the relaxation's first steps. No distortion of lower symmetry was looked for, except any that an order of spins or orbitals brings, so the crystal may be unstable against one.", "The states at the Fermi level are averaged over about 0.1 eV. Its bands overlap so little that this average may be what gives it most of them, so they and the Sommerfeld coefficient are only rough.", "Through its 6 Cl, Sc1 shares edges with 2 Sc, and corners with 8 Sc (Sc–Cl–Sc 134 to 135°). Through its 5 Cl, Sc2 shares edges with 2 Sc, and corners with 6 Sc (Sc–Cl–Sc 79 to 134°). Through its 4 Cl, Sc3 shares corners with 8 Sc (Sc–Cl–Sc 79 to 135°).", "The strongest bonds, judged by their lengths, form a three-dimensional network, which would be layers without the Sc–Cl bonds of 3.12 Å or more.", "The formation energy is relative to hcp Sc (ferromagnetic in r²SCAN+rVV10, unlike the real metal; the moments lower that metal by about 40 meV per Sc atom) and Cl₂ molecules.", "In its magnetic order, a distortion shifts atoms by up to 0.08 Å, which is averaged out in the structure that is given. Before that averaging, Sc1 has 6 Cl (2 at 2.50, 2 at 2.54 and 2 at 2.57 Å).", "It has no gap, as the valence and conduction bands overlap, by at least 0.06 eV."]}, "run_times": {"relaxation_and_ground_state": ["r²SCAN+rVV10 single point, 2 runs (13 atoms, 40 k-points, spin-polarised): 19 to 29 s each on 4 vCPUs (AMD EPYC).", "r²SCAN+rVV10 single point, 13 runs: from 7 s (13 atoms, 96 k-points, light settings) to 2.4 min (52 atoms, 96 k-points, spin-polarised) on 16 vCPUs (AMD EPYC), summing to 9.4 min.", "r²SCAN+rVV10 relaxation, 6 runs (spin-polarised): from 16 s (13 atoms, 54 k-points, 5 steps) to 2.1 min (52 atoms, 36 k-points, 5 steps) on 16 vCPUs (AMD EPYC), summing to 5.7 min.", "r²SCAN+rVV10 single point with band energies, 3 runs (52 atoms, 96 k-points, spin-polarised): from 3.0 min (bands at 30 k-points) to 11 min (bands at 149 k-points) on 16 vCPUs (AMD EPYC), summing to 19 min.", "Together these used 9.0 vCPU-hours."]}}